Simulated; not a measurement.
{"formula": "La3Y3Au4", "space_group": "Amm2", "property": "magnetic ground state among collinear orders", "method": {"name": "r²SCAN", "program": "dft", "known_error": "On metals with no moment on V to Ni or in an f shell in our tests, it told rightly whether a magnet has a net moment or is an antiferromagnet in 4 of 7, gave moments to 7 of 18 that have no magnetic order, and made weak magnets' moments several times too large. Its competing phases and elements may have used any of our builds. Put on one zero, their energies agreed within 0.13 meV per atom in nine of ten, but about one magnetic run in fifty ended in another state."}, "notes": ["The moments are spins alone, and a site's is that within a sphere whose radius is about 0.4 of its atom's shortest bond.", "A label such as Y1 counts that element's sites, in the structure's order.", "The values with spin–orbit coupling rest on a further run, with no atom moved and the spins started along c. All the others leave it out.", "The polarisation is averaged over about 0.1 eV."], "caution": "Some of these results are doubtful; see the notes after them.", "structure": {"cell": {"a": 3.954, "b": 11.889, "c": 11.7}, "sites": [["La", "2a", 0, 0, 0], ["La", "4d", 0, 0.1652, 0.3475], ["Y", "2a", 0, 0, 0.6732], ["Y", "4e", 0.5, 0.2496, 0.5968], ["Au", "2b", 0.5, 0, 0.2101], ["Au", "2b", 0.5, 0, 0.4815], ["Au", "4e", 0.5, 0.1295, 0.8325]], "relaxed_in": "r²SCAN", "starting_structure": "a calculated one from the Alexandria database"}, "values": {"magnetic_order": "ferromagnetic", "kind_of_order_is_decided_in_this_method": false, "net_moment_μB_per_formula_unit": 0.45, "magnetisation_T": 0.019, "site_moments_μB": {"Y1": 0.05, "Y2": 0.03}, "spin_polarisation_at_fermi_level_percent": 4, "with_spin_orbit": {"net_spin_moment_μB_per_formula_unit": 0.44}, "without_it_on_the_same_k_points": {"net_spin_moment_μB_per_formula_unit": 0.36}, "list_of_orders": [{"order": "parallel spins", "energy_meV_per_magnetic_atom": 0}, {"order": "no moments", "energy_meV_per_magnetic_atom": 4.4}]}, "ground_state": {"method": "r²SCAN", "program": "dft", "energy_above_hull_meV_per_atom": 43}, "notes_on_the_results": {"notes": ["By their coarse meshes of k-points, the list's energies can be several meV off.", "In a separate calculation of its elastic constants at 0 K, a strain lowered the structure's energy, so it came out mechanically unstable. These values are for it undistorted.", "The magnetic order is undecided, since a rougher run with opposed spins, which are slight within the atomic spheres, ended near or below parallel spins and wasn't followed up. The values are for the lowest of the other states. DFT often gives a metal weak moments that the real one lacks, so this one's may not be real.", "No state is clearly lower than this one, of those found from eight collinear starts. The list's distances and energies, per magnetic atom, are from rougher runs with fewer k-points, on the structure relaxed from parallel spins. With the full k-points, and relaxed only where that promised a gain, the best other state lies 4.8 meV per magnetic atom higher. One rougher run, whose opposed spins are slight within the atomic spheres, ended 0.2 meV per magnetic atom above parallel spins, and isn't counted among the other states. So parallel spins may lead by less or not at all. The atoms that count as magnetic here are 2/3 of the La and all of the Y."]}}